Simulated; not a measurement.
{"formula": "TiF", "space_group": "R-3m", "property": "plasma frequency and Fermi velocity", "method": {"name": "r²SCAN+U+rVV10 (U = 1.4 eV on Ti)", "program": "The DFT code and BoltzTraP2 26.3.1", "known_error": "In our tests on 28 metals, its plasma frequencies missed the measured ones by 13% in the median and were mostly too high, most of all in the magnets Fe and FeSn, at 1.7 and 2.6 times the measured."}, "notes": ["BoltzTraP2 interpolated the bands from 1128 irreducible k-points. The sums over the Fermi surface are at 300 K, without spin–orbit coupling. The plasma frequency is Drude's, unscreened. All electrons are taken to have one mean free path λ, which isn't calculated. Correlations that make electrons heavier are left out.", "These figures depend on the U, and this method can leave a real Mott insulator metallic.", "These are the figures of the magnetic order that is given, and can change much with that order.", "The remaining notes are on the crystal's structure and ground state.", "r²SCAN+U+rVV10 can choose the wrong magnetic order, or give one to a crystal that really has none.", "A U can give moments to a compound with one d electron that really has none, as it does the metal SrVO₃, and VO₂, whose ions really pair."], "caution": "Some of these results are doubtful; see the notes after them.", "structure": {"cell": {"a": 2.978, "c": 20.942}, "sites": [["Ti", "6c", 0, 0, 0.2207], ["F", "6c", 0, 0, 0.3878]], "relaxed_in": "r²SCAN+U+rVV10 (U = 1.4 eV on Ti)", "starting_structure": "a calculated one from the Alexandria database"}, "values": {"plasma_frequency_eV": 0.44, "rms_fermi_velocity_1e5_m_per_s": 0.86, "resistivity_times_mean_free_path_1e-16_ohm_m2": 236, "lowest_plasma_frequency_eV": 0.02, "highest_plasma_frequency_eV": 0.54, "resistivity_times_mean_free_path_along_best_axis_1e-16_ohm_m2": 157, "resistivity_times_mean_free_path_along_worst_axis_1e-16_ohm_m2": null}, "ground_state": {"method": "r²SCAN+U+rVV10", "program": "dft", "energy_above_hull_meV_per_atom": 289, "magnetic_order": "antiferromagnetic"}, "notes_on_the_results": {"notes": ["The plasma frequency is 0.54 eV in the ab plane and 0.02 along c, with a root mean square of 0.44. On their own k-mesh, these sums have 0.14 states per eV and atom at the Fermi level.", "The resistivity times λ is 157 × 10⁻¹⁶ Ω m² in the ab plane and 73000 along c, with a harmonic mean of 236. A product of over 999 isn't given as a value, since it is only rough, and the k-mesh's noise can make it far too low.", "A plasma frequency under 0.2 eV may be mostly the k-mesh's noise.", "In this method it has few carriers, whose number rests on a slight overlap of the bands, so these figures are only rough.", "The remaining notes are on the crystal's structure and ground state.", "The lowest calculated mixture of competing phases rests on the fitted energy of Ti, with which that metal's compounds are usually off by 0.1 eV for each of its atoms, and seldom by over 0.3. Alloys and other metal-rich compounds of Ti are left out in r²SCAN+U+rVV10, and one of them might lower the mixture.", "The crystal comes out as a metal with its U, which suits insulators: a U favours moments, and an order of charges or orbitals that would open a gap can be missed."]}, "run_times": {"this_property": ["r²SCAN+U+rVV10 single point with band energies, 5 runs (4 atoms, 5,400 k-points, spin-polarised): from 15 s (bands at 169 k-points) to 30 s (bands at 1,128 k-points) on 16 vCPUs, summing to 1.7 min.", "BoltzTraP2, band interpolation and Boltzmann transport, 3 runs (4 atoms, 4 bands): from 3 s (169 irreducible k-points) to 8 s (1,128 irreducible k-points) on 4 vCPUs (Intel Xeon), summing to 15 s.", "Together these used 29 vCPU-minutes."]}}